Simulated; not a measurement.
{"formula": "Sc2ZrCuO", "space_group": "P4/mmm", "property": "Bader charges", "method": {"name": "r²SCAN, with Bader's analysis of the density", "program": "our DFT code", "known_error": "In our tests on over 100 crystals, our DFT code's and VASP's mean charges of an element differed by 0.01 e in the median, and by about 0.3 e at most, in perchlorates, where our DFT code's match a calculation with all the electrons."}, "notes": ["A Bader charge is not an oxidation state: in a salt it's usually smaller, and in an alloy it also counts how the atoms share the space.", "Our own script averages the atoms' charges, and gives any maximum of the density on a bond between two like atoms of a non-metal or metalloid to those atoms.", "Electrons between the atoms, as in an electride, count as an atom's unless the density has a maximum there.", "The remaining notes are on the crystal's structure and ground state.", "r²SCAN binds monovalent Cu in oxides too weakly against divalent Cu and the metal, by about 0.1 eV for each Cu atom in our test against measurement. So it makes Cu₂O unstable against CuO and Cu, though the real one is stable."], "values": {"mean_charges_e": {"Sc": 1.36, "Zr": 1.06, "Cu": -2.18, "O": -1.6}, "mean_basin_volumes_Å3": {"Sc": 12.1, "Zr": 17.9, "Cu": 28.6, "O": 10.8}}, "structure": {"cell": {"a": 4.298, "c": 4.412}, "sites": [["Sc", "2e", 0, 0.5, 0.5], ["Zr", "1a", 0, 0, 0], ["Cu", "1c", 0.5, 0.5, 0], ["O", "1b", 0, 0, 0.5]], "relaxed_in": "r²SCAN", "starting_structure": "a calculated one from the Alexandria database"}, "ground_state": {"method": "r²SCAN", "program": "our DFT code", "energy_above_hull_meV_per_atom": 135, "magnetic_order": "none"}, "run_times": {"this_property": ["Our DFT code, r²SCAN single point with Bader charges (5 atoms, 1,024 k-points): 21 s on 4 vCPUs (Intel Xeon)."]}}